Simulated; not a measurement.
{"step": "CH2CH* → C2H2* + H*", "face": "HfN(100)", "about": "Part of a network of reactions for the thermal atomic layer deposition of HfN on itself. The slab was cut from the crystal at rev-vdW-DF2's lattice (a = 4.529 Å), and is 6.9 Å thick, with its lowest 50% of atoms held and Hf and N outermost. In rev-vdW-DF2 it had the lowest surface energy of 6 endings with the film's own formula, of 6 low-index faces that aren't polar, each in its smallest cell. In rev-vdW-DF2's tests of this slab with Cl, CO and an adatom, a finer k-mesh than the energies' moved an energy of adsorption by up to 0.02 eV (1.1%), a wider cell (where the site was the same) by 0.01 eV (0.6%), and more held layers by 0.07 eV (3.0%), where the percentages are of those energies' mean size. Its low work function can bring the program's warning of density in the vacuum, but 7.5 Å more vacuum moved the energies of NH₃, NH₂ and Br by at most 0.001 eV (0.1% of their binding). Vibrations are taken on a rigid slab, so by the reduced mass the stretch of a bond to one of its N, other than H's, can be a quarter or more too low.", "method": "Plane-wave PAW DFT in our DFT code. rev-vdW-DF2 made the structures and vibrations, from starts that learned potentials proposed, and r²SCAN+rVV10, optB88-vdW and RPBE are single points on those structures. optB88-vdW is close kin to rev-vdW-DF2, so their agreement shows little, and RPBE has no dispersion, so it binds large fragments too weakly. A star marks what is adsorbed. Each fragment is alone in its cell on a clean face, where a film that grows is crowded and rough. Energies are electronic, with no zero-point energy unless they say so. The slab is Hf40N40, with its lowest 40 atoms held, in a cell of 1.03 nm² by 25 Å, with a dipole correction. Its k-mesh is 2×2 shifted for structures and 3×3 for energies, which are extrapolated from a Gaussian smearing of 0.2 eV. Each energy had a search for lower electronic states. rev-vdW-DF2's also tested for a magnet, and the other methods have spin only where it found one. Wavenumbers are with the slab held still, so by the reduced mass the stretch of a bond to one of its atoms is too low, by up to about half where that atom is much the lighter. Reactants and products are each at their lowest found, and apart, from runs that aren't among those timed here. Atoms count as bonded within 1.22 times the sum of their covalent radii plus 0.1 Å, and hollows of different stacking aren't told apart.", "search": "The learned potential PET-MAD began 18 scans and 40 guesses with the bonds half made, and refined the lowest, which it also tried at 24 other places. Another learned potential climbed from 32 copies of the lowest tops. DFT tried 3 of the lowest paths, and a lower one may exist. Moves between sites and conformers are taken to be faster than the step. One calculator jumped between all these structures, which is the likely cause of any warning on its trajectory's energy.", "known_errors": ["Against 15 barriers of small molecules on Ru, Rh, Ir and NiAl, derived from measurements (three are those of functionals that match molecular beams, one of them RPBE), the mean absolute error was 0.41 eV (46% of the mean size) in rev-vdW-DF2, 0.50 (55%) in r²SCAN+rVV10, 0.35 (39%) in optB88-vdW and 0.16 (18%) in RPBE. On average rev-vdW-DF2 put the 7 from the gas 0.56 eV (77%) too low, the 5 splittings on the surface 0.29 eV (31%) too low and the 3 recombinations 0.28 eV (22%) too high. In rev-vdW-DF2, 29 differences between them of over 0.2 eV (0.87 on average) were 58% off, and 86% had the right sign. So rev-vdW-DF2 missed our pass mark (0.2 eV and 25%, with differences under 50% off and 85% right in sign). RPBE met it. Trends between faces are barely tested. No measured case had a halogen, a precursor or a large ligand, or was on Mo or a silicide.", "A random 162 steps were searched again on PET-MAD alone, about three times as hard and from another seed. In rev-vdW-DF2 its top was over 0.1 eV lower (about 14% of a typical barrier) in 24, and that much higher in 11. Only 10 of the lower ones were converged saddles that lead to the products, and those were at most 0.5 eV lower.", "As a test of the program alone, VASP made r²SCAN+rVV10 single points on the same structures for 1099 steps of smaller fragments without spin. Its barriers differed from our DFT code's by a mean 0.004 eV (0.6% of their mean size), and by at most 0.03."], "outcome": "The top is a saddle that was converged on DFT's forces, with a negative curvature along its mode. DFT relaxations from its two sides gave the structures before and after it. Those could stop at 0.05 eV/Å, so either may be a shelf and no true minimum.", "top_above_the_reactants_eV": {"rev-vdW-DF2": 1.02, "r²SCAN+rVV10": 0.88, "optB88-vdW": 0.97, "RPBE": 1.07, "range": "0.19 eV, 19% of their mean size (0.14 eV without RPBE)"}, "reaction_energy_eV": {"rev-vdW-DF2": 0.36, "r²SCAN+rVV10": 0.08, "optB88-vdW": 0.19, "RPBE": 0.15, "range": "0.28 eV, 144% of their mean size (0.28 eV without RPBE)", "signs": "agree"}, "rates": {"about": "By transition-state theory, at kT/h over the highest in free energy of the top and the two sides, with no tunnelling, diffusion or count of equivalent paths. Where two fragments meet, a constant is per site, and is to be multiplied by both coverages. The adsorbate's atoms vibrate harmonically on a rigid slab, with imaginary modes and those under 50 cm⁻¹ raised to that, which understates the entropy of what is loosely bound.", "°C": [200, 300, 400], "forward": {"rev-vdW-DF2_zero_point_change_to_the_top_eV": -0.18, "rev-vdW-DF2_prefactor_over_the_top_at_300_°C_per_s": "3.2e+12", "log10_rate_constant_per_s": {"rev-vdW-DF2": [3.4, 5.1, 6.2], "r²SCAN+rVV10": [4.9, 6.3, 7.3], "optB88-vdW": [4.0, 5.5, 6.6], "RPBE": [2.9, 4.6, 5.8], "range": [2.0, 1.7, 1.5], "range_without_RPBE": [1.5, 1.2, 1.1]}}, "backward": {"rev-vdW-DF2_zero_point_change_to_the_top_eV": 0.0, "rev-vdW-DF2_prefactor_over_the_top_at_300_°C_per_s": "3.0e+12", "log10_rate_constant_per_s": {"rev-vdW-DF2": [5.4, 6.7, 7.5], "r²SCAN+rVV10": [3.9, 5.4, 6.5], "optB88-vdW": [4.2, 5.6, 6.6], "RPBE": [2.6, 4.3, 5.6], "range": [2.8, 2.4, 1.9], "range_without_RPBE": [1.5, 1.3, 1.0]}}}, "in_rev-vdW-DF2": {"apart": {"CH2CH*": "C to 2 Hf; C to 1 Hf", "C2H2*": "C to 1 Hf (×2)", "H*": "H to 1 Hf"}, "along_the_path": {"before": {"eV_against_the_top_on_the_structures_mesh": -0.99, "parting_C3–H4_Å": 1.1, "bonded": "C to 2 Hf; C to 1 Hf"}, "top": {"eV_against_the_top_on_the_structures_mesh": 0.0, "parting_C3–H4_Å": 1.79, "bonded": "C to 2 Hf (×2); H to 1 Hf"}, "after": {"eV_against_the_top_on_the_structures_mesh": -0.52, "parting_C3–H4_Å": 3.66, "bonded": "C to 2 Hf; C to 1 Hf; H to 1 Hf"}}, "at_the_top": {"bonds_to_the_slab_Å": {"C1–Hf(s)": [2.37, 2.45], "C3–Hf(s)": [2.31, 2.64], "H4–Hf(s)": [1.93]}, "own_bonds_Å": {"C1–H2": 1.11, "C1–C3": 1.39, "C3–H5": 1.1}, "bader_charge_e": -1.45, "bader_charges_e": {"C1": -0.59, "H2": -0.01, "C3": -0.45, "H4": -0.4, "H5": 0.01}, "work_function_eV": {"clean": 2.87, "with_it": 3.31}, "d_band_centre_of_the_bonded_atoms_when_clean_eV": 1.44, "largest_move_of_a_slab_atom_Å": 0.35, "wavenumbers_cm-1": "660i 197 231 327 395 489 545 715 874 984 1122 1234 1449 2877 2963", "structure_Å": "C1 0.00 0.00 1.92; H2 0.68 0.09 2.79; C3 -1.17 0.76 2.00; H4 -2.78 -0.02 1.97; H5 -1.42 1.33 2.90; Hf(s) -0.20 1.59 0.07; Hf(s) 0.76 -1.31 0.09; Hf(s) -3.07 0.63 0.18"}}, "run_times": ["a search for a fragment's poses with the learned potential PET-MAD (85 atoms): 112 s on 16 vCPUs (Intel Xeon).", "a search for a step's saddles with the learned potential PET-MAD (85 atoms): 853 s on 16 vCPUs (AMD EPYC).", "rev-vdW-DF2 search for a saddle and its ends in our DFT code, with the learned potential PET-MAD choosing the steps, 2 runs (85 atoms): 656 to 2,542 s each on 16 vCPUs (AMD EPYC, Intel Xeon).", "rev-vdW-DF2 relaxation of a slab in our DFT code (80 atoms): 41 s on 16 vCPUs (AMD EPYC).", "rev-vdW-DF2 single point on a slab in our DFT code, with a search for lower electronic states, 3 runs (80 to 85 atoms): 50 to 791 s each on 16 vCPUs (AMD EPYC, Intel Xeon).", "r²SCAN+rVV10 single point on a slab in our DFT code, with a search for lower electronic states, 2 runs (80 to 85 atoms): 185 to 283 s each on 16 vCPUs (AMD EPYC).", "optB88-vdW single point on a slab in our DFT code, with a search for lower electronic states, 2 runs (80 to 85 atoms): 68 to 89 s each on 16 vCPUs (AMD EPYC).", "RPBE single point on a slab in our DFT code, with a search for lower electronic states, 2 runs (80 to 85 atoms): 60 to 93 s each on 16 vCPUs (AMD EPYC).", "searches for saddles and their ends with a learned potential, and not DFT (85 atoms): 20 s on one shared H100.", "rev-vdW-DF2 force constants of an adsorbate by finite differences in our DFT code (85 atoms): 565 s on 16 vCPUs (AMD EPYC)."]}